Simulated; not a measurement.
{"material": "amorphous SiO₂/largely crystalline HfO₂ with an oxide layer of 75% Ba and 25% Pb", "family": "dipole layers between amorphous silica and largely crystalline hafnia", "design": {"dopant": "Pb", "codopant": "Ba", "share": 75}, "added_cations_1e14_per_cm2": {"Ba": 5.44, "Pb": 1.81}, "method": "Learned potentials made this structure. NEP89 quenched the two films, and PET-MAD relaxed them, and then, with every mass set to 25 u, melted the middle of the stack at 5000 K, held it at 3200 K for 4.5 ps, cooled it to 1400 K in 9 ps and then to 100 K, and relaxed it. r²SCAN at 500 eV (PAW, Γ point, dipole correction) then relaxed it for up to 12 steps, towards 0.12 eV/Å. Atoms tagged 0 stayed where the potentials put them, and those tagged 2 moved as one body. The undoped stacks' and crystalline oxides' values were calculated beforehand in the DFT code, with the same PAW files. A threshold shift is the vacuum step of a blank, which is the same stack with a layer of HfO₂, less this stack's.", "check_against_measurements": "This method missed its check: for six elements, differences between mean shifts were 0.32 V off, where 0.25 was allowed and predicting no change gives 0.44. That supports a large change's direction, and not its size. The other quantities are unchecked. No measured shift was compared for Ba. No measured shift was compared for Pb.", "limits": "There is no silicon channel, gate metal or fixed charge, and the layer was put at the interface by hand. The potentials have no explicit long-range electrostatics. PET-MAD's energies favour large dipoles more than r²SCAN's do, so it probably exaggerates differences between layers. The slab's free faces can set its gap. The melt's height is fixed by an assumed volume for each oxide, which the added thickness mostly repeats.", "note": "This is one small glass. Its step scatters from glass to glass by 0.6 to 1.2 V, depending on the layer, so only the mean of many is a prediction. A state's shares are as the DFT code divides it among the atoms, and another division would give other shares.", "zero_of_the_shifts": "The blank only adds HfO₂ to HfO₂, which should shift nothing, yet its vacuum step lies 0.26 ± 0.05 V from that of the stack with no layer, for an unknown cause. So the zero of these shifts is unsure by about that much, and those from the blank were mostly more negative than the measured ones.", "threshold_shift_of_all_cells_V": {"mean": -1.368, "standard_error": 0.085, "cells": 128, "mean_from_the_stack_with_no_layer": -1.103}, "r2SCAN": {"vacuum_step_hafnia_less_silica_eV": -0.325, "slab_gap_eV": 3.935, "highest_filled_state_shares": {"Si": 0.0, "O": 0.92, "Hf": 0.04, "Ba": 0.03, "Pb": 0.01}, "lowest_empty_state_shares": {"Si": 0.01, "O": 0.43, "Hf": 0.2, "Ba": 0.02, "Pb": 0.34}, "threshold_shift_V": -1.071, "largest_force_left_eV_per_angstrom": 0.06, "dopants": {"Ba": {"effective_coordination_number": 6.05, "oxygen_bond_angstrom": 2.752, "share_of_its_oxygens_on_Si": 0.66, "share_of_its_oxygens_on_Hf": 0.49}, "Pb": {"effective_coordination_number": 3.55, "oxygen_bond_angstrom": 2.356, "share_of_its_oxygens_on_Si": 0.25, "share_of_its_oxygens_on_Hf": 0.75}}, "Si_O_Si_bridges": 42, "oxygens_on_one_Si": 12, "O_O_bonds": 0}, "structure_from_the_learned_potentials": {"cell_angstrom": [10.5, 10.5, 30.0], "elements": "Si O O Si O O O O O O O O O O Si O O O O Si O Si O Si O O O Si O O Si O Si Si O O O O O Si O O Si Si Si Si Si O O O O O O Si Si O O O Si Si Si Si O O O O O O Si Si O O O O Hf O O Hf Hf O O Hf O O O O O Hf Hf O O Hf Hf O O Hf O O O O O Hf O O O Hf Hf Hf O O Hf O O O Hf O O O O O O O O Hf O Hf Hf Hf Hf O O O O O O O O Hf Hf Hf Hf O O O O O O Ba O O Pb Ba O Ba Ba Ba Pb O O Ba", "tags": "1001111100110100100000001010110110011001000101000001100100111100111110012212212222211111122211212111212122211212122211221122112121112212122211111111111111111111", "positions_angstrom": [[5.356, 4.974, 10.049], [6.033, 1.217, 6.475], [3.886, 8.082, 8.791], [4.462, 7.026, 12.212], [0.943, 1.462, 12.15], [0.349, 7.387, 11.881], [0.024, 0.725, 9.575], [4.366, 3.894, 10.531], [4.447, 2.524, 8.201], [1.002, 2.716, 5.438], [4.549, 5.819, 13.265], [7.83, 2.095, 11.423], [8.086, 0.843, 8.161], [1.659, 7.412, 9.905], [3.244, 1.565, 8.731], [6.092, 9.52, 8.007], [1.778, 5.107, 11.568], [9.304, 9.105, 8.21], [6.905, 5.936, 6.203], [1.547, 9.244, 6.042], [5.449, 5.414, 8.454], [9.769, 4.477, 8.671], [0.288, 3.91, 7.57], [2.596, 6.413, 6.165], [5.455, 8.254, 12.718], [10.462, 9.365, 5.763], [8.411, 10.1, 10.511], [6.982, 0.121, 7.177], [9.073, 5.053, 15.487], [5.163, 6.469, 10.827], [2.14, 1.703, 6.053], [8.908, 4.534, 12.039], [7.596, 4.684, 16.017], [4.805, 9.402, 8.978], [7.857, 9.764, 6.109], [9.051, 3.362, 9.561], [2.992, 7.752, 12.255], [8.753, 5.523, 7.98], [1.642, 5.239, 5.567], [4.898, 5.354, 14.823], [5.622, 3.816, 6.302], [9.032, 7.354, 6.146], [8.516, 5.862, 6.416], [8.131, 0.561, 11.869], [4.952, 2.414, 6.651], [1.218, 0.756, 10.755], [9.152, 8.893, 6.574], [4.192, 6.049, 6.145], [2.104, 0.169, 5.501], [2.278, 7.878, 5.46], [9.487, 4.816, 5.555], [2.508, 1.625, 10.168], [1.608, 9.69, 10.962], [5.515, 5.344, 6.818], [2.284, 7.912, 8.542], [5.316, 9.555, 10.494], [2.138, 6.531, 7.72], [2.01, 1.713, 7.689], [9.149, 0.015, 9.109], [1.538, 8.582, 12.176], [0.997, 6.213, 10.802], [8.186, 3.615, 10.958], [3.814, 0.082, 8.569], [1.738, 9.137, 7.645], [10.356, 5.599, 9.769], [9.231, 0.307, 12.98], [6.939, 4.58, 10.429], [6.792, 10.395, 12.479], [5.31, 9.828, 12.114], [0.465, 4.179, 5.98], [3.65, 2.209, 5.703], [7.282, 5.922, 17.098], [7.262, 10.065, 24.496], [2.014, 3.054, 24.513], [4.971, 9.971, 18.941], [2.015, 10.058, 24.501], [4.458, 6.551, 24.562], [1.928, 8.266, 20.34], [5.887, 3.054, 23.022], [9.702, 3.058, 24.559], [7.262, 3.061, 24.489], [0.642, 10.059, 23.029], [9.704, 6.561, 24.553], [8.793, 7.14, 19.966], [6.63, 0.83, 18.55], [0.909, 2.709, 14.511], [0.734, 2.862, 20.903], [7.007, 1.444, 20.407], [5.572, 6.964, 17.607], [2.014, 6.561, 24.512], [4.458, 3.049, 24.557], [0.644, 3.06, 23.038], [4.673, 4.965, 20.319], [9.419, 0.561, 18.193], [10.027, 4.809, 22.744], [0.401, 10.054, 17.208], [2.051, 8.306, 22.549], [1.146, 8.651, 18.577], [3.381, 9.728, 20.26], [4.88, 6.753, 15.701], [7.299, 8.308, 22.544], [7.614, 8.539, 20.467], [10.025, 8.31, 22.738], [8.634, 2.469, 20.073], [2.054, 4.811, 22.556], [8.557, 8.309, 24.126], [3.306, 1.301, 24.134], [10.097, 1.106, 20.063], [5.962, 3.173, 20.869], [7.3, 4.816, 22.54], [2.667, 1.312, 20.278], [4.457, 10.051, 24.56], [4.026, 1.249, 18.842], [9.704, 10.059, 24.552], [8.554, 1.309, 24.123], [7.297, 1.31, 22.538], [1.678, 0.318, 15.845], [0.747, 6.572, 20.914], [10.026, 1.312, 22.739], [4.771, 1.302, 22.738], [0.865, 10.118, 20.943], [3.233, 3.456, 20.278], [4.776, 4.805, 22.747], [3.306, 8.301, 24.135], [8.566, 10.305, 20.573], [1.592, 4.751, 20.312], [8.554, 4.809, 24.126], [0.432, 0.833, 14.166], [5.888, 10.055, 23.027], [6.45, 4.831, 14.844], [3.155, 6.288, 20.289], [6.068, 6.381, 20.91], [2.05, 1.314, 22.55], [4.774, 8.303, 22.744], [1.14, 4.67, 18.461], [7.264, 6.56, 24.505], [6.516, 8.398, 18.791], [0.645, 6.56, 23.035], [5.893, 6.555, 23.032], [3.309, 4.802, 24.14], [7.869, 1.188, 16.88], [1.312, 1.194, 18.856], [4.304, 8.648, 17.604], [10.05, 8.578, 16.322], [4.174, 0.151, 12.805], [7.563, 3.16, 16.617], [1.254, 9.361, 13.546], [10.006, 6.521, 17.701], [5.978, 10.099, 20.864], [4.944, 5.313, 18.428], [0.004, 4.694, 13.76], [2.441, 2.997, 16.917], [3.844, 4.223, 15.169], [3.18, 3.117, 12.549], [8.203, 8.928, 14.688], [8.123, 7.06, 10.54], [8.078, 4.997, 20.379], [9.512, 0.672, 15.645], [6.752, 10.451, 15.932], [3.699, 9.316, 15.079]]}, "structure_after_r2SCAN": {"cell_angstrom": [10.5, 10.5, 30.0], "elements": "Si O O Si O O O O O O O O O O Si O O O O Si O Si O Si O O O Si O O Si O Si Si O O O O O Si O O Si Si Si Si Si O O O O O O Si Si O O O Si Si Si Si O O O O O O Si Si O O O O Hf O O Hf Hf O O Hf O O O O O Hf Hf O O Hf Hf O O Hf O O O O O Hf O O O Hf Hf Hf O O Hf O O O Hf O O O O O O O O Hf O Hf Hf Hf Hf O O O O O O O O Hf Hf Hf Hf O O O O O O Ba O O Pb Ba O Ba Ba Ba Pb O O Ba", "tags": "1001111100110100100000001010110110011001000101000001100100111100111110012212212222211111122211212111212122211212122211221122112121112212122211111111111111111111", "positions_angstrom": [[5.294, 4.972, 10.043], [6.033, 1.217, 6.475], [3.886, 8.082, 8.791], [4.355, 7.022, 12.167], [0.856, 1.444, 12.124], [0.256, 7.408, 11.801], [-0.031, 0.745, 9.566], [4.27, 3.905, 10.489], [4.447, 2.524, 8.201], [1.002, 2.716, 5.438], [4.362, 5.772, 13.159], [7.758, 2.089, 11.382], [8.086, 0.843, 8.161], [1.675, 7.377, 9.902], [3.244, 1.565, 8.731], [6.092, 9.52, 8.007], [1.69, 5.12, 11.632], [9.304, 9.105, 8.21], [6.905, 5.936, 6.203], [1.547, 9.244, 6.042], [5.449, 5.414, 8.454], [9.769, 4.477, 8.671], [0.288, 3.91, 7.57], [2.596, 6.413, 6.165], [5.358, 8.237, 12.709], [10.462, 9.365, 5.763], [8.326, 10.08, 10.475], [6.982, 0.121, 7.177], [8.687, 4.965, 15.407], [5.099, 6.474, 10.803], [2.14, 1.703, 6.053], [8.843, 4.545, 12.009], [7.226, 4.545, 15.948], [4.805, 9.402, 8.978], [7.857, 9.764, 6.109], [9.007, 3.376, 9.544], [2.903, 7.782, 12.212], [8.753, 5.523, 7.98], [1.642, 5.239, 5.567], [4.584, 5.279, 14.72], [5.622, 3.816, 6.302], [9.032, 7.354, 6.146], [8.516, 5.862, 6.416], [8.017, 0.547, 11.813], [4.952, 2.414, 6.651], [1.168, 0.758, 10.731], [9.152, 8.893, 6.574], [4.192, 6.049, 6.145], [2.104, 0.169, 5.501], [2.278, 7.878, 5.46], [9.487, 4.816, 5.555], [2.471, 1.614, 10.154], [1.542, 9.683, 10.887], [5.515, 5.344, 6.818], [2.284, 7.912, 8.542], [5.287, 9.536, 10.493], [2.138, 6.531, 7.72], [2.01, 1.713, 7.689], [9.118, 0.002, 9.11], [1.444, 8.598, 12.113], [0.963, 6.212, 10.803], [8.127, 3.611, 10.934], [3.814, 0.082, 8.569], [1.738, 9.137, 7.645], [10.357, 5.583, 9.755], [9.112, 0.236, 12.906], [6.867, 4.561, 10.43], [6.669, 10.425, 12.445], [5.206, 9.812, 12.104], [0.465, 4.179, 5.98], [3.65, 2.209, 5.703], [6.843, 5.731, 17.062], [6.679, 9.908, 24.312], [1.431, 2.897, 24.33], [4.429, 9.8, 18.811], [1.432, 9.902, 24.318], [3.875, 6.394, 24.379], [1.423, 8.062, 20.182], [5.304, 2.897, 22.838], [9.119, 2.901, 24.376], [6.679, 2.904, 24.306], [0.059, 9.902, 22.846], [9.12, 6.404, 24.37], [8.24, 6.998, 19.819], [6.084, 0.676, 18.351], [0.614, 2.705, 14.485], [0.148, 2.712, 20.718], [6.442, 1.3, 20.217], [5.109, 6.79, 17.524], [1.431, 6.404, 24.328], [3.875, 2.892, 24.374], [0.061, 2.904, 22.855], [4.104, 4.782, 20.141], [8.89, 0.25, 18.062], [9.444, 4.652, 22.56], [0.006, 9.959, 17.06], [1.467, 8.15, 22.366], [0.664, 8.514, 18.44], [2.846, 9.556, 20.126], [4.571, 6.675, 15.585], [6.716, 8.152, 22.361], [7.085, 8.412, 20.319], [9.442, 8.153, 22.554], [8.058, 2.299, 19.812], [1.47, 4.654, 22.373], [7.974, 8.152, 23.943], [2.723, 1.145, 23.951], [9.533, 0.947, 19.888], [5.384, 3.01, 20.683], [6.717, 4.66, 22.357], [2.087, 1.102, 20.129], [3.874, 9.894, 24.376], [3.482, 1.073, 18.708], [9.12, 9.902, 24.369], [7.97, 1.152, 23.94], [6.714, 1.153, 22.354], [1.389, 0.262, 15.787], [0.182, 6.405, 20.718], [9.443, 1.155, 22.556], [4.188, 1.145, 22.554], [0.333, 9.994, 20.764], [2.657, 3.284, 20.076], [4.193, 4.648, 22.563], [2.723, 8.144, 23.952], [8.018, 10.172, 20.448], [1.015, 4.576, 20.138], [7.971, 4.652, 23.943], [0.215, 0.817, 14.137], [5.305, 9.898, 22.844], [6.101, 4.68, 14.758], [2.603, 6.132, 20.13], [5.492, 6.221, 20.703], [1.467, 1.157, 22.366], [4.191, 8.146, 22.561], [0.646, 4.552, 18.274], [6.681, 6.403, 24.322], [6.022, 8.27, 18.63], [0.062, 6.403, 22.851], [5.31, 6.398, 22.848], [2.726, 4.645, 23.956], [7.45, 1.033, 16.766], [0.761, 1.044, 18.675], [3.78, 8.436, 17.508], [9.765, 8.463, 16.091], [4.032, 0.119, 12.745], [7.198, 3.018, 16.524], [1.126, 9.364, 13.473], [9.557, 6.457, 17.588], [5.427, 9.945, 20.688], [4.384, 5.116, 18.245], [-0.175, 4.709, 13.849], [2.171, 2.912, 16.901], [3.471, 4.193, 15.028], [3.048, 3.095, 12.522], [7.928, 8.846, 14.514], [8.114, 6.996, 10.602], [7.506, 4.864, 20.169], [9.218, 0.618, 15.568], [6.409, 10.324, 15.716], [3.444, 9.257, 14.999]]}, "run_times": ["melt and quench of 2 cells with the learned potential PET-MAD, 64 runs (160 atoms): 2,989 to 5,808 s each on 4 vCPUs (AMD EPYC, Intel Xeon).", "r²SCAN relaxation, 128 runs (160 atoms): 133 to 1,210 s each on 16 vCPUs (AMD EPYC, Intel Xeon).", "HSE06 single point, 4 runs (160 atoms): 426 to 1,100 s each on 16 vCPUs (AMD EPYC, Intel Xeon)."]}